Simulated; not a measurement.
{"formula": "Cs2Pr2PaS6", "space_group": "C2/m", "property": "relaxed structure and formation energy", "method": {"name": "r²SCAN+rVV10", "program": "our DFT code", "known_error": "On compounds of Pa to Cm in our tests, with or without rVV10, it missed over 50 measured formation enthalpies by 0.07 to 0.08 eV per atom and 147 volumes by 2.2% on average. Its competing phases and elements may have used any of our builds. Put on one zero, their energies agreed within 0.13 meV per atom in nine of ten, but about one magnetic run in fifty ended in another state."}, "notes": ["A learned potential took the relaxation's first steps, and DFT finished it. No distortion of lower symmetry was looked for, except any that an order of spins or orbitals brings, so the crystal may be unstable against one.", "The values with spin–orbit coupling rest on a further run, with no atom moved and the spins started along c. All the others leave it out. With Pa to Cm we haven't tested the coupling's effect on the formation energy against measurement, and it can differ much between functionals and between programs.", "The hull is built from a list of measured and predicted phases of these elements, in the same method. Most of those were relaxed by a learned potential and then loosely by DFT, which in a few left the potential's cell as it was.", "A label such as S1 counts that element's sites, in the structure's order.", "The formation energy is relative to bcc Cs, double hcp Pr, tetragonal Pa and orthorhombic S₈.", "Our list of phases has no other structure of this formula, so none was compared.", "Few compounds of Pa have been made, so a missing competing phase is likelier than usual.", "Pr is calculated as trivalent, with its 4f electrons held in the core, so their moment and levels are left out. Its PAW file is pslibrary's, regenerated with an added f projector that was set by agreement with VASP.", "Holding 4f in the core leaves false steps in formation energy from one lanthanide to the next. The energy above the hull mostly cancels these steps. A frozen 4f shell overstates the lanthanides' contraction. In our r²SCAN tests against measured cells, insulators' volumes were typically 2% too large with Pr or Nd and 1 to 2% too small with Dy to Tm, against 0.5% too large with Y, La or Lu.", "A partly filled 5f shell has several states in r²SCAN, and a calculation can end in one that is up to 0.1 eV per atom above the lowest, with another gap and another ranking of the magnetic orders.", "The moments on protactinium are the spins alone, without the orbital moment, which opposes the spin and is usually as large or larger. The real moments on protactinium, and their order, may be quite different, or they may vanish.", "Protactinium has no stable isotope, so this crystal is radioactive.", "In our tests on compounds of Th, Pa and U, spin–orbit coupling's change in the formation energy was up to 0.08 eV per atom more positive in VASP than in our DFT code.", "Its values with spin–orbit coupling are our DFT code's without it, plus the changes that VASP finds in r²SCAN, since our DFT code can't add it with our PAW files that hold 4f electrons in the core.", "r²SCAN+rVV10 can choose the wrong magnetic order, or give one to a crystal that really has none."], "caution": "Some of these results are doubtful; see the notes after them.", "values": {"formation_energy_eV_per_atom": -2.061, "energy_above_hull_meV_per_atom": 24, "band_gap_eV": 0.52, "gap_is_direct": false, "least_direct_gap_eV": 0.57, "density_g_per_cm3": 4.38, "volume_Å3_per_atom": 33.45, "magnetic_order_without_4f_moments": "ferromagnetic", "kind_of_order_is_decided_in_this_method": false, "net_moment_without_4f_moments_μB_per_formula_unit": 1.0, "formation_energy_with_spin_orbit_eV_per_atom": -2.048, "band_gap_with_spin_orbit_eV": 0.45, "dimensions_of_bonding": 3, "is_polar": false, "nearest_neighbours_Å": {"Pa–S": 2.74, "Pr–S": 2.87, "Cs–S": 3.51}, "neighbours": {"Cs": "6 S (2 at 3.51, 2 at 3.52 and 2 at 3.56 Å)", "Pr": "6 S (4 at 2.87 and 2 at 2.88 Å) [PrS₆ octahedron, angles 82 to 96°]", "Pa": "6 S (2 at 2.74 and 4 at 2.75 Å) [PaS₆ octahedron, angles 87 to 93°]", "S1": "1 Pa at 2.74 Å, 2 Pr at 2.87 Å and 2 Cs at 3.51 Å", "S2": "1 Pa at 2.75 Å, 2 Pr at 2.87 and 2.88 Å and 2 Cs at 3.52 and 3.56 Å"}, "lowest_mixture_of_other_formulas": [{"formula": "CsPrS2", "space_group": "P6_3/mmc", "share_of_atoms": 0.485, "formation_energy_eV_per_atom": -2.123, "structure_is_from": "the Materials Project"}, {"formula": "Cs2Pa2S5", "space_group": "Cmce", "share_of_atoms": 0.273, "formation_energy_eV_per_atom": -1.855, "structure_is_from": "OQMD"}, {"formula": "Pr2PaS5", "space_group": "Pnma", "share_of_atoms": 0.242, "formation_energy_eV_per_atom": -2.27, "structure_is_by_analogy": true}], "energy_above_that_mixture_meV_per_atom": 24}, "structure": {"cell": {"a": 7.229, "b": 12.465, "c": 8.528, "beta": 106.75}, "sites": [["Cs", "4g", 0, 0.1701, 0], ["Pr", "4h", 0, 0.334, 0.5], ["Pa", "2c", 0, 0, 0.5], ["S", "4i", 0.2554, 0, 0.3169], ["S", "8j", 0.2215, 0.1607, 0.683]], "relaxed_in": "r²SCAN+rVV10", "before_relaxation": {"source": "a calculated one from the Alexandria database", "space_group": "C2/m", "cell": {"a": 7.264, "b": 12.5, "c": 8.621, "beta": 106.61}, "sites": [["Cs", "4g", 0, 0.1696, 0], ["Pr", "4h", 0, 0.3339, 0.5], ["Pa", "2c", 0, 0, 0.5], ["S", "4i", 0.2534, 0, 0.3198], ["S", "8j", 0.2194, 0.1596, 0.6802]]}}, "notes_on_the_results": {"notes": ["Through its 6 S, Pr shares edges with 3 Pr and 3 Pa. Through its 6 S, Pa shares edges with 6 Pr. That count leaves out Cs.", "The magnetic order is undecided, since the lowest states are too close to rank with confidence.", "The band gap is indirect, from Γ to the zone-boundary point k = (0, 1, 0). Both edges of the gap belong to the majority spin. The least direct gap within one spin lies at the zone-boundary point k = (0, 1, 0). r²SCAN puts the filled 5f levels of protactinium too high and the empty ones too low, so the real gap may be much wider than r²SCAN's. Here k is in the reciprocal axes of the conventional cell.", "In VASP's r²SCAN, the gap with spin–orbit coupling is 0.55 eV, against 0.61 eV without it. Spin–orbit coupling changes the gap by at most a third, and on average narrows the direct gaps by under a third of the least one, so the bands are taken not to be inverted by it. Its band edges weren't searched for again with spin–orbit coupling, so its gap with that may be too wide."]}, "run_times": {"relaxation_and_ground_state": ["The learned potential PET-OMat, first guess at the structure, which DFT may not use (11 atoms): 13 s on 4 vCPUs (Intel Xeon).", "Our DFT code, r²SCAN+rVV10 single point, 7 runs (11 atoms): from 12 s (32 k-points, light settings) to 26 s (42 k-points, spin-polarised, light settings) on 4 vCPUs (Intel Xeon), summing to 2.3 min.", "Our DFT code, r²SCAN+rVV10 single point, 10 runs (spin-polarised): from 7 s (22 atoms, 21 k-points, light settings) to 34 s (44 atoms, 12 k-points, light settings) on 16 vCPUs, summing to 2.8 min.", "Our DFT code, r²SCAN+rVV10 relaxation (11 atoms, 48 k-points, spin-polarised, 5 steps): 9 s on 16 vCPUs (AMD EPYC).", "Our DFT code, r²SCAN+rVV10 single point with band energies, 2 runs (11 atoms, 100 k-points, spin-polarised): 15 s (bands at 10 k-points) and 42 s (bands at 136 k-points) on 16 vCPUs (Intel Xeon)."]}}